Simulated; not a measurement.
{"formula": "HgCr2Se4", "space_group": "Fd-3m", "property": "sound speeds, the Debye temperature, and rough estimates of the thermal conductivity", "method": {"name": "Christoffel's equation for sound, starting from the crystal as relaxed in optB86b-vdW", "program": "VASP 6.6.1", "run_in": "optB86b-vdW", "by_quantity": ["Debye temperature, longitudinal speed of sound, transverse speed of sound: optB86b-vdW, from the elastic constants"], "in_general": "The elastic constants, from strained cells in the ground state's own method, give the speeds and the Debye temperature. Cahill's model gives the conductivity of a glass, and Slack's formula a rough one for the crystal, with no scattering calculated and the anharmonicity guessed from Poisson's ratio. In our test on 51 measured crystals, with r²SCAN's elastic constants, Slack's was typically off by a factor of 2.6, either way. The ground state's own program gives the stresses. Our own scripts fit the elastic constants to them, and apply the published formulas.", "caveats": ["The ground state's runs didn't search the filling of the open d or f shell, so a state of lower energy, perhaps with a gap, may have been missed."]}, "values": {"longitudinal_sound_speed_of_a_polycrystal_in_km/s": 3.91, "shear_sound_speed_of_a_polycrystal_in_km/s": 1.85, "Debye_mean_of_the_sound_speeds_in_km/s": 2.07, "highest_sound_speed_in_any_direction_in_km/s": 4.12, "lowest_sound_speed_in_any_direction_in_km/s": 1.47, "acoustic_impedance_of_a_polycrystal_in_MRayl": 25.5, "Debye_temperature_from_the_elastic_constants_in_K": 218, "least_lattice_thermal_conductivity_at_300_K_by_Cahill's_model_in_W/(m_K)": 0.51, "lattice_thermal_conductivity_at_300_K_by_Slack's_formula_in_W/(m_K)": null}, "structure": {"origin_choice": 2, "cell": {"a": 10.81}, "sites": [["Hg", "8a", 0.125, 0.125, 0.125], ["Cr", "16d", 0.5, 0.5, 0.5], ["Se", "32e", 0.2661, 0.2661, 0.2661]], "relaxed_in": "optB86b-vdW", "starting_structure": "a calculated one from the Materials Project"}, "notes_on_the_results": {"notes": ["Sound, from the elastic constants by VASP's optB86b-vdW: in a polycrystal 3.91 km/s lengthwise and 1.85 in shear, from a bulk modulus of 69.8 GPa, a shear modulus of 22.4 GPa and a density of 6.53 g/cm³. Its acoustic impedance is 25.5 MRayl.", "The three waves' speeds in km/s are 3.68, 2.17 and 2.17 along a. Over all directions they range from 1.47 to 4.12.", "Debye temperature: 218 K, from a mean speed of 2.07 km/s, which is over the single crystal's directions and weights the slowest waves most.", "Cahill's model gives 0.51 W/(m K) at 300 K for the conductivity that its lattice would have as a glass, which is roughly the least that it could have.", "In optB86b-vdW it is a metal, whose electrons carry and scatter heat, so Slack's estimate is left out."]}, "run_times": {"this_calculation": ["The learned potential PET-OMat, finite-difference Hessian to precondition DFT's relaxation, 3 runs (14 atoms): 8 to 9 s each on 4 vCPUs (Intel Xeon), summing to 25 s.", "VASP, optB86b-vdW relaxation in a fixed cell for the elastic constants, 3 runs (14 atoms, 8×8×8 k-mesh, spin-polarised): from 13 min (2 steps) to 61 min (4 steps) on 16 vCPUs (AMD EPYC), summing to 2.0 h.", "Together these used 33 vCPU-hours."]}}